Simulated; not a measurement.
{"material": "amorphous Fe₆₆B₁₃Co₁₁Mo₁₀", "nominal_atomic_percent": {"B": 13.0, "Co": 11.0, "Fe": 66.0, "Mo": 10.0}, "how_its_cells_were_made": "The learned potential PET-OMat-S 1.0 cooled 4 melts of about 100 atoms (starting temperature 2900 to 3500 K) at 79 to 97 K/ps, with its pressure corrected to DFT's, to 45% of their starting temperature, and then to 300 K in a few ps. VASP, in r²SCAN at one k-point, with collinear spin from a ferromagnetic start, then relaxed each glass's atoms and volume at 0 K. So fast a quench leaves more disorder than a real glass has, and the composition may really crystallise or unmix.", "cell": "Number 4 of 4. One cell's values scatter about the glass's.", "atoms_in_the_cell": {"B": 13, "Co": 11, "Fe": 66, "Mo": 10}, "structure": {"method": "A learned potential's quench, relaxed in r²SCAN by VASP.", "cubic_cell_side_angstrom": 10.448, "positions_angstrom": {"B": [[1.4, 9.7, 5.13], [8.28, 2.4, 9.97], [2.24, 2.11, 6.94], [9.4, 7.16, 4.94], [1.65, 6.15, 2.99], [1.07, 3.23, 1.92], [5.92, 7.37, 8.87], [4.97, 4.01, 4.44], [2.91, 5.35, 8.18], [10.17, 9.85, 1.89], [6.39, 5.26, 7.01], [3.56, 7.18, 5.95], [4.3, 0.88, 2.81]], "Co": [[3.3, 6.77, 2.02], [3.34, 3.02, 5.15], [8.77, 5.25, 4.41], [7.62, 7.51, 3.92], [0.78, 6.25, 4.88], [7.66, 8.43, 7.93], [4.92, 3.57, 0.21], [7.82, 1.36, 5.39], [0.08, 8.31, 6.3], [9.16, 10.22, 7.34], [2.31, 3.08, 0.27]], "Fe": [[1.26, 9.01, 8.48], [2.97, 9.06, 6.51], [8.03, 3.99, 6.45], [5.86, 9.45, 4.6], [7.06, 3.7, 3.95], [9.39, 4.05, 2.36], [10.03, 5.29, 6.66], [6.42, 0.05, 6.74], [3.71, 7.31, 8.23], [5.7, 7.53, 6.61], [5.11, 5.42, 8.6], [1.48, 1.68, 4.94], [3.12, 5.51, 4.41], [5.47, 1.46, 8.72], [1.4, 10.2, 3.17], [6.72, 3.63, 9.02], [4.63, 7.44, 0.12], [10.23, 2.8, 0.31], [8.15, 8.99, 5.62], [7.4, 7.95, 10.31], [9.79, 9.12, 10.05], [6.53, 1.62, 0.4], [8.61, 8.43, 1.86], [9.42, 2.91, 4.64], [9.86, 7.22, 8.39], [9.72, 6.75, 0.35], [9.83, 1.03, 9.13], [4.07, 1.01, 6.6], [6.22, 5.64, 4.96], [9.98, 0.29, 5.12], [1.04, 4.05, 3.91], [7.67, 5.93, 8.56], [2.24, 7.97, 4.23], [2.84, 0.66, 8.65], [10.01, 6.48, 2.86], [8.05, 6.61, 6.36], [4.21, 5.28, 6.42], [3.0, 4.24, 2.26], [8.68, 0.55, 0.92], [9.31, 3.58, 8.49], [2.54, 1.88, 2.71], [3.38, 5.31, 10.36], [7.51, 10.35, 9.26], [5.72, 9.67, 0.29], [1.03, 5.23, 1.2], [4.62, 7.45, 4.24], [1.75, 7.03, 9.74], [7.71, 5.96, 2.1], [7.12, 3.7, 1.29], [7.75, 1.93, 2.65], [1.24, 0.28, 6.92], [6.31, 5.76, 0.15], [5.97, 7.92, 2.19], [10.24, 2.29, 6.77], [10.21, 8.68, 3.86], [7.84, 1.83, 7.79], [1.77, 4.17, 6.52], [8.21, 10.18, 3.45], [6.12, 0.15, 2.41], [2.95, 9.12, 10.24], [1.21, 2.37, 8.74], [1.78, 6.7, 6.97], [5.1, 2.74, 2.46], [8.75, 4.72, 10.43], [3.48, 10.44, 4.53], [5.55, 1.56, 4.52]], "Mo": [[3.62, 9.33, 2.19], [1.15, 8.15, 1.57], [3.61, 3.25, 8.34], [4.86, 9.47, 8.48], [4.0, 1.12, 0.53], [10.35, 1.57, 2.71], [0.91, 4.86, 9.07], [5.3, 5.31, 2.5], [5.73, 3.13, 6.5], [1.3, 0.49, 0.52]]}}, "density": {"method": "The volume that VASP's r²SCAN gave after the learned potential's quench.", "known_error": "Against 31 measured amorphous metals it was 3% high on average, and its root-mean-square error in a change was 9%.", "g_per_cm3": 7.91}}